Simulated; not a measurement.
{"formula": "CoCr2O4", "space_group": "Fd-3m", "property": "relaxed structure and ground state", "method": {"name": "PBEsol", "program": "VASP 6.6.1", "in_general": "The crystal is relaxed with density functional theory in VASP, a plane-wave PAW code, using PBEsol, a GGA functional, with spin. DFT starts from a learned potential's guess (PET-MAD or PET-OMat) where that lies near the starting structure, and from the starting structure too where the guess goes far. A few collinear magnetic orders are tried wherever a moment survives, and the relaxation keeps the starting symmetry unless such an order lowers it. All this is at 0 K, for perfectly ordered crystals, without zero-point energy, spin–orbit coupling, a Hubbard U or long-range dispersion forces. VASP gives the energies, forces and stresses, and our own optimiser moves the atoms and the cell, with the stress corrected for the finite cutoff."}, "structure": {"origin_choice": 2, "cell": {"a": 8.217}, "sites": [["Co", "8a", 0.125, 0.125, 0.125], ["Cr", "16d", 0.5, 0.5, 0.5], ["O", "32e", 0.2603, 0.2603, 0.2603]], "relaxed_in": "PBEsol", "starting_structure": "a measured one from the Crystallography Open Database", "before_relaxation": {"space_group": "Fd-3m", "origin_choice": 2, "cell": {"a": 8.335}, "sites": [["Co", "8a", 0.125, 0.125, 0.125], ["Cr", "16d", 0.5, 0.5, 0.5], ["O", "32e", 0.261, 0.261, 0.261]]}}, "values": {"volume_Å3_per_atom": 9.91, "density_g_per_cm3": 5.43, "formation_energy_eV_per_atom": -1.662, "band_gap_eV": 0.25, "least_direct_gap_eV": 0.31, "magnetic_order": "ferrimagnetic", "net_spin_moment_μB_per_formula_unit": 0.0, "largest_atomic_spin_moment_μB": 2.23}, "measured": ["Measured at an unlisted temperature: a = 8.335 Å (Polyhedron, 1986; COD 9013147). The relaxed volume is 4.2% smaller. In the measured cell, the relaxed fractional coordinates put every atom within 0.01 Å of its measured place."], "notes_on_the_results": {"notes": ["Relaxed CoCr₂O₄: space group Fd-3m, 14 atoms in the primitive cell, 9.91 Å³ per atom, 5.43 g/cm³", "Neighbours: Co has 4 O at 1.93 Å [CoO₄ tetrahedron]. Cr has 6 O at 1.97 Å [CrO₆ octahedron, angles 85 to 95°]. O has 1 Co at 1.93 Å and 3 Cr at 1.97 Å. The shortest Cr–Cr distance is 2.91 Å, Co–Cr 3.41 Å and Co–Co 3.56 Å.", "Formation energy: −1.662 eV per atom, from ferromagnetic hcp Co (space group P6_3/mmc), bcc Cr (space group Im-3m) and O₂ molecules.", "Magnetism: ferrimagnetic, with no net moment. Spins are opposed in half of the Cr–Cr pairs at 2.91 Å and in 3/4 of the Co–Cr pairs at 3.41 Å. The moments within atomic spheres, whose radii are about 0.4 of each atom's shortest bond and so grow with it, are Co 2.16; Cr 2.23 and −2.21; O 0.06 μB.", "This is the lowest state found from 11 collinear starts. On the structure relaxed from parallel spins, rougher runs with fewer k-points give the states these energies in meV per Co or Cr atom, by the share of pairs that are opposed: Co opposed to Cr (none of Cr–Cr at 2.93 Å, all of Co–Cr at 3.44 Å and none of Co–Co at 3.59 Å), −180; this order (half of Cr–Cr at 2.93 Å, 3/4 of Co–Cr at 3.44 Å and none of Co–Co at 3.59 Å), −175; 2/3 of Cr–Cr at 2.93 Å, half of Co–Cr at 3.44 Å and all of Co–Co at 3.59 Å, −154; parallel, 0. With each relaxed and with the full k-points, this state lies 193 meV per Co or Cr atom below parallel spins. The order that is lowest in the list ends 7.1 meV per Co or Cr atom above this one. The list leaves out further states, from −151 up. In the list, the state at 0 is a metal.", "This order strains the crystal by up to 2.0% and shifts atoms by up to 0.02 Å, which is averaged out in the structure above.", "Band gap (PBEsol): 0.25 eV, indirect, from a point near k = (0.75, 0.46, 0.12) to X. Both edges belong to the spin of the negative moments. The least direct gap within one spin is 0.31 eV, at X. Here k is in the reciprocal axes of the conventional cell."]}, "run_times": {"this_calculation": ["VASP, PBEsol single point, 17 runs (14 atoms): from 21 s (5×5×5 k-mesh, light settings) to 2.4 min (175 k-points, spin-polarised) on 16 vCPUs, summing to 24 min.", "VASP, PBEsol single point, 2 runs (28 atoms, 64 k-points, spin-polarised, light settings): 2.9 to 6.7 min each on 32 vCPUs (AMD EPYC).", "The learned potential PET-OMat, finite-difference Hessian to precondition DFT's relaxation, 5 runs: from 4 s (14 atoms) to 7 s (28 atoms) on 4 vCPUs (AMD EPYC), summing to 26 s.", "VASP, PBEsol relaxation, 4 runs (14 atoms, spin-polarised): from 2.5 min (4×4×4 k-mesh, 3 steps) to 6.0 min (4×4×4 k-mesh, 4 steps) on 16 vCPUs (AMD EPYC), summing to 15 min.", "VASP, PBEsol relaxation (28 atoms, 36 k-points, spin-polarised, 5 steps): 11 min on 32 vCPUs (AMD EPYC).", "VASP, PBEsol single point with band energies (14 atoms, 175 k-points, bands at 139 k-points, spin-polarised): 11 min on 16 vCPUs (Intel Xeon).", "Together these used 24 vCPU-hours."]}}